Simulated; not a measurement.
{"formula": "Cs2Sn2SeS2", "space_group": "C2/m", "property": "refractive index and optical absorption", "method": {"name": "r²SCAN+rVV10 by independent particles, moved to HSE06's gap, without excitons, local fields, phonons or spin–orbit coupling", "program": "dft", "known_error": "In our tests on 54 crystals with direct gaps over 1.2 eV, it missed the refractive index measured below the gap by 3% on average, while Abbe numbers were about a quarter too high, and absorption near the edge was often only half the measured."}, "caution": "The crystal's structure or ground state is in some doubt; see the notes after the results.", "structure": {"cell": {"a": 13.615, "b": 3.99, "c": 10.055, "beta": 122.24}, "sites": [["Cs", "4i", 0.4452, 0, 0.6655], ["Sn", "4i", 0.2284, 0, 0.1198], ["Se", "2a", 0, 0, 0], ["S", "4i", 0.1962, 0, 0.6797]], "relaxed_in": "r²SCAN+rVV10", "starting_structure": "a calculated one from the Alexandria database"}, "values": {"refractive_index_at_long_wavelengths": 2.83, "electronic_permittivity": 8.0, "refractive_index_at_589_nm": 3.11, "refractive_index_at_589_nm_by_polarisation": {"at 27° from c": 2.56, "at 59° from a": 3.47, "along b": 3.38}, "birefringence_at_long_wavelengths": 0.542, "birefringence_at_589_nm": 0.907, "abbe_number": null, "onset_of_direct_absorption_at_1_per_μm_eV": 1.14, "onset_above_band_gap_eV": 0.2, "onset_of_direct_absorption_at_10_per_μm_eV": 1.79, "direct_absorption_at_589_nm_per_μm": 19, "efficiency_of_an_ideal_solar_cell_0.5_μm_thick_by_direct_absorption_percent": 25.0}, "ground_state": {"method": "r²SCAN+rVV10", "program": "dft", "energy_above_hull_meV_per_atom": 59, "magnetic_order": "none"}, "notes_on_the_results": {"notes": ["Every transition is moved up by 0.20 eV, which makes the least direct gap 1.07 eV, as in HSE06. The band gap in HSE06 is 0.94 eV, and without phonons nothing is absorbed between the two.", "The transition across r²SCAN+rVV10's least direct gap, at Γ, is weak: its Kane energy 2|p|²/m is 0.59 eV, as a mean over polarisations. The first transition at that point whose mean Kane energy is 1 eV or more lies 1.26 eV higher.", "Some polarisation reaches 1 per μm at 1.09 eV, and at 2.01 eV all of them do, a spread of 0.92 eV. The first polarisation lies at 28° from a and the last nearly perpendicular to the ab plane, 58° apart.", "Up to 8 eV, the mean ε₂, smoothed by 0.1 eV, has peaks of 7.4 at 2.4 eV, 7.1 at 3.3 eV and 8.1 at 5.3 eV.", "Light of 589 nm lies above the direct gap, so the index there is the real part of a complex one, which we haven't tested and which can change fast with the wavelength. The mean index doesn't rise from 656 nm to 486, where it is 3.46 and 2.39, so it has no Abbe number.", "Sunlight (AM1.5G) offers 51.6 mA/cm² above the band gap of 0.94 eV, of which a film 500 nm thick on a mirror, with no reflection at its front, absorbs 42.1 by direct transitions. With only the radiative loss of a perfect absorber with that gap, a film's efficiency would be 25.0%.", "The onsets share the error of HSE06's gap. In our tests on 27 semiconductors to which it gave under 1 eV, HSE06 missed the measured gap by 0.2 eV on average.", "The remaining notes are on the crystal's structure and ground state.", "At its size, the gap in r²SCAN+rVV10 is typically 20 to 40% too narrow, by our tests, and can be under half the real one."]}, "run_times": {"this_property": ["HSE06 single point with band energies (7 atoms, 81 k-points, bands at 6 k-points): 20 s on 16 vCPUs (Intel Xeon).", "r²SCAN+rVV10 single point with independent-particle optics (7 atoms, 144 k-points, 78 bands, k·p interpolation between the k-points): 65 s on 4 vCPUs (Intel Xeon).", "r²SCAN+rVV10 single point with independent-particle optics (7 atoms, 144 k-points, 1 k-point for the optics, 13 empty bands): 39 s on 4 vCPUs (Intel Xeon).", "Together these used 12 vCPU-minutes."]}}